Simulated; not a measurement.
{"formula": "ScAuSn", "space_group": "F-43m", "property": "point defect", "of": {"defect": "interstitial Au"}, "method": {"name": "DD-RSH-CAM supercell at one k-point, with the atoms held where r²SCAN left them after a search in PBEsol, and corrected for its size", "program": "VASP 6.6.1, with our DFT code for the band gap and the permittivities, and pydefect 0.10.1 for the correction"}, "notes": ["Charges from +3 to −1 were calculated, in a supercell of 48 atoms whose images lie 11.2 Å apart. There, at one mean-value k-point, away from Γ, VASP relaxed six defect structures with PBEsol, and then, with r²SCAN, the best at each charge that the defect held. A relaxation stops, often at its first step in the second functional, once it is predicted to gain under 4 meV more in the first or 8 meV in the second, and that gain is counted. One that runs out of steps may have up to 50 meV left. The size correction (after Kumagai and Oba) uses a static permittivity of 19.9.", "Where Au has a partly filled d or f shell, its levels are less sure, since its structures and spins come from semilocal functionals, and a hybrid too can misplace such a shell.", "Only its likeliest places were calculated, so a lower one may have been missed. Only the nearest neighbours are listed, so longer bonds may be left out.", "The remaining notes are on the crystal's structure and ground state.", "In an intermetallic compound, boride, carbide or silicide of a transition metal, the gap in r²SCAN can be too wide as well as too narrow.", "With spin–orbit coupling a gap in r²SCAN is usually too narrow, so it needn't be nearer the real one than the gap without."], "caution": "Some of these results are doubtful; see the notes after them.", "values": {"host_band_gap_eV": 0.12, "stable_charges": [0, -1], "transition_levels": [{"charges": "0/-1", "above_valence_band_eV": 0.03, "below_conduction_band_eV": 0.09, "kind": "shallow acceptor"}]}, "structure": {"cell": {"a": 6.464}, "sites": [["Sc", "4a", 0, 0, 0], ["Au", "4c", 0.25, 0.25, 0.25], ["Sn", "4b", 0.5, 0.5, 0.5]], "relaxed_in": "r²SCAN", "starting_structure": "a measured one from the Crystallography Open Database"}, "ground_state": {"method": "r²SCAN", "program": "our DFT code", "energy_above_hull_meV_per_atom": 0, "magnetic_order": "none"}, "notes_on_the_results": {"notes": ["VASP then ran DD-RSH-CAM on three of the defect's structures and on the perfect cell, with the atoms held. Those are the states that were stable in r²SCAN or might become so, with any other spin that lay lowest in PBEsol but that neither of the two could hold, and the hybrid hasn't tested any other charge. The valence-band top is the perfect cell's highest level, moved by r²SCAN's step from its k-point to the true top, and the gap of 0.1 eV is DD-RSH-CAM's by our DFT code. These values leave out spin–orbit coupling, which narrows the ground state's gap by 0.14 eV. DD-RSH-CAM's share of exact exchange falls from 100% at short range to 6% at long range, which is the inverse of the crystal's electronic permittivity, and is half way between at 0.4 Å. Where a band edge is made of d levels whose shell isn't full, DD-RSH-CAM's gap can be far too wide: by 1 to 3 eV in the monoxides from MnO to NiO (Liu et al., 2020, J. Phys.: Condens. Matter 32, 015502). In our tests it is 0.7 eV too wide in TiO₂, whose shell is empty, and in LiCoO₂, whose cobalt has no moment, it is 6.5 eV where HSE06 gives 4.2.", "As the Fermi level rises through the gap, the defect's charge goes from 0 to −1. (0/−1) is shallow: no deeper state of its hole was found, and a hydrogen-like model with a calculated band mass of 0.82 free-electron masses binds it by roughly 0.028 eV. No positive state was found to be stable in the gap (though the crossing (+1/−1) lies only 0.07 eV inside the valence band).", "Counting from the valence-band top, the study from r²SCAN's energies, in HSE06's gap of 0.3 eV, has (0/−1) at 0.06 eV. That puts (0/−1) 0.25 eV below HSE06's conduction-band bottom.", "At a charge of −1, it has 4 Sc at 2.83 Å, 4 Sn at 2.86 Å and 6 Au at 3.27 to 3.30 Å.", "A shallow level's depth isn't the hybrid's own, since the model takes its mass and permittivity from the study in r²SCAN. The level (0/−1) lies so near the conduction-band bottom that the charge −1 may not be stable."], "on_the_method": {"known_error": "This sort of defect wasn't checked systematically, but donors' levels deeper than 0.1 eV were 0.4 eV from measured ones on average, and anion vacancies' 0.2 eV."}}, "run_times": {"this_property": ["Our DFT code, r²SCAN DFPT permittivity and Born charges with their ground state (3 atoms, 7×7×7 k-mesh, further k-points of its own for the field's response): 13 s on 4 vCPUs (AMD EPYC).", "Our DFT code, RPA@r²SCAN dielectric matrix at one q-point with its ground state (3 atoms, 2×2×2 k-mesh, 606 empty bands, 150 eV screening cutoff): 5 s on 4 vCPUs (AMD EPYC).", "Our DFT code, DD-RSH-CAM single point (3 atoms, 6×6×6 k-mesh): 14 s on 16 vCPUs (AMD EPYC).", "Our DFT code, DD-RSH-CAM's screened stand-in single point with band energies (3 atoms, 6×6×6 k-mesh, bands at 1 k-point): 19 s on 16 vCPUs (AMD EPYC).", "Our DFT code, r²SCAN single point (3 atoms, 5×5×5 k-mesh): 7 s on 4 vCPUs (AMD EPYC).", "Our DFT code, HSE06 single point with band energies (3 atoms, 6×6×6 k-mesh, bands at 1 k-point): 11 s on 16 vCPUs (AMD EPYC).", "Our DFT code, r²SCAN single point with band energies (3 atoms, 7×7×7 k-mesh, bands at 4 k-points): 8 s on 4 vCPUs (AMD EPYC).", "Our DFT code, r²SCAN DFPT Γ-point phonons, permittivity and Born charges with their ground state (3 atoms, 7×7×7 k-mesh, further k-points of its own for the field's response): 19 s on 4 vCPUs (AMD EPYC).", "pydefect, finite-size charge corrections, 9 runs: 2 to 3 s each on 4 vCPUs (AMD EPYC), summing to 19 s.", "Its runs, timed or not, include those on the perfect crystal, and the semilocal search for the defect's structures."]}}